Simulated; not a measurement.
{"formula": "SnO2", "crystal": "SnO2", "space_group": "P4_2/mnm", "property": "how much a point defect lowers the lattice thermal conductivity", "of": {"defect": "Cu between the atoms", "charge": 2, "unpaired_electrons": 1, "masses_amu": {"Cu": 63.5}, "1e20_per_cm3_as_percent_of_the_atoms": 0.12}, "series": ["Defects between the atoms in SnO2, at a charge of +2, as scatterers of heat", "Cu between the atoms in SnO2, at each charge, as a scatterer of heat", "Cu between the atoms in different crystals, at a charge of +2, as a scatterer of heat"], "method": {"programs": "VASP 6.6.1 for the forces, phono3py 4.13 for three-phonon scattering and the Boltzmann equation, FourPhonon 1.3 for four-phonon scattering, and our own scripts for the sum over the three lowest branches, isotope scattering (by Tamura's formula), relaxations, force constants and T-matrix", "steps": ["The defect's spin and starting structure were taken from a separate search of ours in VASP, among several structures. By that search's energies in r²SCAN, set against HSE06's band edges, this is its stable charge for Fermi levels from 0.32 to 2.21 eV above the valence-band top, in a gap of 2.85 eV.", "It was relaxed in r²SCAN in supercells of 72 and 192 sites, and from r²SCAN's structure in HSE06 and in PBEsol in 72, each at that method's own lattice constants, in a uniform background charge, with its spin held. Its distances and stretching constants are given for the large supercell in r²SCAN, and for the small one in the other two. ", "In each of those, force constants were calculated for the guest and its first neighbours, and for any far-moved or spin-bearing atoms and their neighbours, by moves of ±0.02 Å, with symmetry used for equivalent atoms. In r²SCAN's small supercell that was done for the nearest 15 atoms, out to about the second neighbours, and every method takes the outer ones' part from there. HSE06 and PBEsol take the change from the small supercell to the large one from r²SCAN. Further out, to about 9 Å, the change in the force constants comes from the defect's strain and the pure crystal's third-order constants.", "Each phonon's rate of scattering is the T-matrix's, which holds to all orders for one defect in an endless crystal (after Mingo and others, 2010). It's averaged over the defect's orientations, multiplied by the concentration, and added to the phonon's other rates. A rate that is given for a frequency is a weighted mean over the phonons within about 12% of it, each scaled to it as the fourth power (or within about 20% and as the square, for the pure crystal's). So near a sharp resonance it can be far from the rate at that very frequency. Mass and bonds interfere, so their separate parts don't add up to the whole. A resonance here is a frequency at which one scattering channel's phase shift rises through an odd multiple of π/2, where that channel scatters as strongly as it can. It may be sharp or very broad, and is counted only if the shift goes on by at least 0.1π before it falls back. The shifts are found with the crystal's spectrum smoothed over about 0.2% of its highest frequency, so a resonance that needs a sharper feature of that spectrum, such as a flat band's edge, isn't counted. In 200 tests on coarser grids of frequencies and wavevectors, 96% gave the same result within 3%. In the others the lowest resonance moved by up to 60%, or was found on only one grid.", "The pure crystal was relaxed in each method, at 0 K and with no thermal expansion. HSE06's was relaxed in r²SCAN with the hybrid's change in the forces and stress added, as found in a supercell of 72 atoms.", "Its harmonic force constants come from moving each atom by ±0.02 Å, in r²SCAN in a supercell of 192 atoms. HSE06's and PBEsol's are those, plus the method's own difference from r²SCAN in 72 atoms. Each supercell has one k-point, away from Γ, and a cutoff of 420 eV. The dipoles' long-range part has VASP's Born charges in PBEsol, and the electronic permittivity in r²SCAN from our DFT code. It's multiplied by 1.06 in HSE06 and 0.89 in PBEsol, as fitted to their distant force constants.", "Its third- and fourth-order constants were fitted to the forces in small, randomly shaken supercells, in r²SCAN and in PBEsol. HSE06 has no fit of its own. It takes r²SCAN's, with the third order multiplied by 1.00, the ratio of the two methods' cubic forces in one shaken supercell.", "The conductivity is the lattice's alone, with three-phonon, four-phonon and natural isotope scattering, and is a mean over directions unless one is named. Relaxation times were summed over a mesh of 7,225 wavevectors, except in the three lowest branches, which our own script summed over 6,000 distinct ones that crowd towards Γ. There the three- and four-phonon rates are interpolated, with the three-phonon ones near Γ calculated on meshes two and four times as fine. For longer waves than were calculated, both are taken to fall as the square of the frequency. What the full solution of the Boltzmann equation adds to the relaxation times' result was taken from a mesh of 1,053 wavevectors, and the tunnelling between branches was added."], "known_error": "This method missed our pass mark against measurements at 300 K. For 11 impurities that give few free carriers, r²SCAN's added thermal resistivity is typically off by a factor of 1.6, either way, where the mark was 1.5. The worst three are off by 2.5 to 3, and the conductivity itself typically by 22%. Of 21 pairs of their samples that differ clearly, 15 are in the right order. A twelfth impurity gave no result. No oxide or interstitial is in that check. It's much worse for dopants that give free carriers. For five in Si, 3C-SiC and GaN, the measured added resistivity is typically four times r²SCAN's, and can be far more, probably because the carriers' own scattering is left out. So these values aren't those of a crystal with that many free carriers. The change in the force constants is cut off beyond the nearest atoms, in every method alike. Against r²SCAN's own forces for a frozen sound wave, on ten dopants, that put the bonds' part of the scattering off by about 10% in the middle of the acoustic band, and by a typical factor of 1.5 (2.7 at worst) at the lowest frequencies tested, either way. Against published calculations of 12 defects, r²SCAN's added resistivity is within 40% for nine. For three shallow dopants it's about two to four times smaller than theirs, which we haven't explained."}, "results": {"r²SCAN": {"mean_conductivity_at_300_K_without_free_carriers_W_per_m_K": {"pure": 47.4, "1e17 per cm³": 47.4, "1e18 per cm³": 47.0, "1e19 per cm³": 44.0, "1e20 per cm³": 30.0, "1e21 per cm³": 12.2}, "defects_per_cm3_that_lower_it_by": {"a tenth": 1.5e+19, "half": 2e+20}, "with_1e20_defects_per_cm3": {"fall_at_300_K_percent": 37, "added_thermal_resistivity_at_300_K_m_K_per_kW": 12, "conductivity_at_300_K_with_part_of_the_scattering_W_per_m_K": {"the change of the bonds alone, as if the guest had no mass": 30.9}, "other_conductivities_W_per_m_K": {"across c, at 300 K": {"pure": 41.5, "with_defects": 26.2}, "along c, at 300 K": {"pure": 59.2, "with_defects": 37.5}, "at 200 K": {"pure": 80.8, "with_defects": 42.2}, "at 400 K": {"pure": 33.2, "with_defects": 23.3}, "at 600 K": {"pure": 20.8, "with_defects": 16.3}, "with boundaries that limit free paths to 20 nm, at 300 K": {"pure": 12.1, "with_defects": 9.27}, "with boundaries that limit free paths to 100 nm, at 300 K": {"pure": 23.9, "with_defects": 15.4}, "with boundaries that limit free paths to 1000 nm, at 300 K": {"pure": 37.8, "with_defects": 22.6}}, "below_which_half_of_the_heat_is_carried_by_relaxation_times_at_300_K": {"frequency_THz": {"pure": 3.1}, "free_path_nm": {"pure": 80}}, "mean_scattering_rates_of_phonons_at_300_K_per_ns": {"1.5 THz": {"by_the_defects": 3.8, "by_their_bonds_alone": 3.5, "in_the_pure_crystal": 15}, "2 THz": {"by_the_defects": 15, "by_their_bonds_alone": 14, "in_the_pure_crystal": 26}, "3 THz": {"by_the_defects": 83, "by_their_bonds_alone": 89, "in_the_pure_crystal": 52}, "4 THz": {"by_the_defects": 96, "by_their_bonds_alone": 75, "in_the_pure_crystal": 90}, "6 THz": {"by_the_defects": 130, "by_their_bonds_alone": 110, "in_the_pure_crystal": 170}, "8 THz": {"by_the_defects": 110, "by_their_bonds_alone": 120, "in_the_pure_crystal": 230}}}, "lowest_resonance": {"frequency_THz": 2.4}, "the_guest's_neighbours": [{"to": "2 O", "distance_Å": 1.85, "stretching_constant_eV_per_Å2": 14.1}, {"to": "4 O", "distance_Å": 2.21, "stretching_constant_eV_per_Å2": 1.1}], "principal_stiffnesses_against_moving_that_atom_alone_eV_per_Å2": {"Cu": [4.9, 11.6, 36.0]}}, "HSE06": {"mean_conductivity_at_300_K_without_free_carriers_W_per_m_K": {"pure": 47.9, "1e17 per cm³": 47.9, "1e18 per cm³": 47.5, "1e19 per cm³": 44.4, "1e20 per cm³": 30.0, "1e21 per cm³": 12.1}, "defects_per_cm3_that_lower_it_by": {"a tenth": 1.4e+19, "half": 2e+20}, "with_1e20_defects_per_cm3": {"fall_at_300_K_percent": 37, "added_thermal_resistivity_at_300_K_m_K_per_kW": 12, "conductivity_at_300_K_with_part_of_the_scattering_W_per_m_K": {"the change of the bonds alone, as if the guest had no mass": 30.8}, "other_conductivities_W_per_m_K": {"across c, at 300 K": {"pure": 41.7, "with_defects": 26.0}, "along c, at 300 K": {"pure": 60.4, "with_defects": 38.0}, "at 200 K": {"pure": 82.1, "with_defects": 42.3}, "at 400 K": {"pure": 33.6, "with_defects": 23.5}, "at 600 K": {"pure": 21.0, "with_defects": 16.4}, "with boundaries that limit free paths to 20 nm, at 300 K": {"pure": 12.4, "with_defects": 9.42}, "with boundaries that limit free paths to 100 nm, at 300 K": {"pure": 24.1, "with_defects": 15.4}, "with boundaries that limit free paths to 1000 nm, at 300 K": {"pure": 38.1, "with_defects": 22.6}}, "below_which_half_of_the_heat_is_carried_by_relaxation_times_at_300_K": {"frequency_THz": {"pure": 3.1}, "free_path_nm": {"pure": 83}}, "mean_scattering_rates_of_phonons_at_300_K_per_ns": {"1.5 THz": {"by_the_defects": 4.0, "by_their_bonds_alone": 3.7, "in_the_pure_crystal": 14}, "2 THz": {"by_the_defects": 17, "by_their_bonds_alone": 15, "in_the_pure_crystal": 25}, "3 THz": {"by_the_defects": 88, "by_their_bonds_alone": 95, "in_the_pure_crystal": 51}, "4 THz": {"by_the_defects": 100, "by_their_bonds_alone": 81, "in_the_pure_crystal": 90}, "6 THz": {"by_the_defects": 120, "by_their_bonds_alone": 110, "in_the_pure_crystal": 170}, "8 THz": {"by_the_defects": 110, "by_their_bonds_alone": 120, "in_the_pure_crystal": 220}}}, "lowest_resonance": {"frequency_THz": 2.3}, "the_guest's_neighbours": [{"to": "2 O", "distance_Å": 1.85, "stretching_constant_eV_per_Å2": 14.1}, {"to": "4 O", "distance_Å": 2.21, "stretching_constant_eV_per_Å2": 1.0}], "principal_stiffnesses_against_moving_that_atom_alone_eV_per_Å2": {"Cu": [5.0, 12.3, 37.5]}}, "PBEsol": {"mean_conductivity_at_300_K_without_free_carriers_W_per_m_K": {"pure": 38.6, "1e17 per cm³": 38.6, "1e18 per cm³": 38.3, "1e19 per cm³": 35.9, "1e20 per cm³": 24.4, "1e21 per cm³": 9.92}, "defects_per_cm3_that_lower_it_by": {"a tenth": 1.5e+19, "half": 2e+20}, "with_1e20_defects_per_cm3": {"fall_at_300_K_percent": 37, "added_thermal_resistivity_at_300_K_m_K_per_kW": 15, "conductivity_at_300_K_with_part_of_the_scattering_W_per_m_K": {"the change of the bonds alone, as if the guest had no mass": 25.0}, "other_conductivities_W_per_m_K": {"across c, at 300 K": {"pure": 33.7, "with_defects": 21.6}, "along c, at 300 K": {"pure": 48.3, "with_defects": 30.1}, "at 200 K": {"pure": 65.4, "with_defects": 34.1}, "at 400 K": {"pure": 27.1, "with_defects": 19.1}, "at 600 K": {"pure": 16.9, "with_defects": 13.3}, "with boundaries that limit free paths to 20 nm, at 300 K": {"pure": 10.9, "with_defects": 8.36}, "with boundaries that limit free paths to 100 nm, at 300 K": {"pure": 20.7, "with_defects": 13.4}, "with boundaries that limit free paths to 1000 nm, at 300 K": {"pure": 31.4, "with_defects": 18.8}}, "below_which_half_of_the_heat_is_carried_by_relaxation_times_at_300_K": {"frequency_THz": {"pure": 3.0}, "free_path_nm": {"pure": 68}}, "mean_scattering_rates_of_phonons_at_300_K_per_ns": {"1.5 THz": {"by_the_defects": 6.7, "by_their_bonds_alone": 6.4, "in_the_pure_crystal": 19}, "2 THz": {"by_the_defects": 34, "by_their_bonds_alone": 28, "in_the_pure_crystal": 33}, "3 THz": {"by_the_defects": 97, "by_their_bonds_alone": 96, "in_the_pure_crystal": 65}, "4 THz": {"by_the_defects": 100, "by_their_bonds_alone": 75, "in_the_pure_crystal": 110}, "6 THz": {"by_the_defects": 120, "by_their_bonds_alone": 110, "in_the_pure_crystal": 170}, "8 THz": {"by_the_defects": 110, "by_their_bonds_alone": 120, "in_the_pure_crystal": 310}}}, "lowest_resonance": {"frequency_THz": 2.2}, "the_guest's_neighbours": [{"to": "2 O", "distance_Å": 1.86, "stretching_constant_eV_per_Å2": 13.0}, {"to": "4 O", "distance_Å": 2.22, "stretching_constant_eV_per_Å2": 0.9}, {"to": "2 Sn", "distance_Å": 2.64, "stretching_constant_eV_per_Å2": 5.3}], "principal_stiffnesses_against_moving_that_atom_alone_eV_per_Å2": {"Cu": [4.4, 10.4, 33.1]}}}, "agreement": "At 300 K, 1e20 of these defects per cm³ lower the mean conductivity by 37% in r²SCAN, 37% in HSE06 and 37% in PBEsol. So the methods roughly agree on the added resistivity, whose largest value is 1.23 times the smallest. The lowest resonance is at 2.4 THz in r²SCAN, 2.3 THz in HSE06 and 2.2 THz in PBEsol.", "structure": {"host": {"cell_in_Å": {"r²SCAN": {"a": 4.765, "c": 3.207}, "HSE06": {"a": 4.756, "c": 3.194}, "PBEsol": {"a": 4.772, "c": 3.216}}, "sites_in_r²SCAN": [["Sn", "2a", 0.0, 0.0, 0.0], ["O", "4f", 0.3058, 0.3058, 0.0]], "starting_structure": "a measured one from the Crystallography Open Database"}, "the_guest's_place_in_r²SCAN_as_fractions_of_the_cell": [0.5, 0.0, 0.0], "nearby_atoms_in_r²SCAN_in_Å_from_the_guest_with_x_along_a_and_y_in_the_plane_of_a_and_b": [["Cu", 0.0, 0.0, 0.0], ["O", -1.02, 1.54, 0.0], ["O", 1.02, -1.54, 0.0], ["O", 1.39, 0.86, 1.5], ["O", -1.39, -0.86, 1.5], ["O", -1.39, -0.86, -1.5], ["O", 1.39, 0.86, -1.5], ["Sn", -2.64, 0.03, 0.0], ["Sn", 2.64, -0.03, 0.0], ["Sn", 0.02, 2.48, 1.64], ["Sn", -0.02, -2.48, 1.64], ["Sn", -0.02, -2.48, -1.64], ["Sn", 0.02, 2.48, -1.64], ["O", 0.93, 3.31, 0.0], ["O", -0.93, -3.31, 0.0]]}, "notes": {"on all the methods": ["These values are for this defect alone, spread at random, with no clusters or precipitates. The higher concentrations may be far more than the crystal can dissolve.", "A charged defect comes with free carriers or with other defects that balance its charge, and their own scattering is left out, as is any heat that carriers conduct. For a shallow dopant, the free carriers can scatter more than the dopant does.", "The charge's pull on the ions is included only within the supercell. In 16 tests in r²SCAN, carrying it on to 11 Å by Coulomb's law typically raised the added resistivity by about 10% (from −4 to +21%), so it's probably a little low here, unless other charges screen that pull. The rates at the lowest frequencies typically rose by half, and at most nearly threefold, while some others fell. In 56 more tests it moved the lowest resonance by over 10% in about a tenth, and at most by a factor of two.", "Scattering by the defect's spin, or by its hopping between equivalent distortions, is left out.", "Spin–orbit coupling is left out.", "In r²SCAN, the added resistivity at 1e20 per cm³ changes by 2.1% without the finest mesh of wavevectors, by relaxation times, and by 0.67% if the second neighbours' own force constants come from the strain alone.", "The pure crystal's own force constants and scattering rates were calculated once beforehand, in 563 core-hours, which the runs below leave out.", "VASP prints its BRMIX warning once in a charged cell's first, rough run, since that starts from neutral atoms' density. That one is harmless."]}, "run_times": ["r²SCAN relaxation in VASP, 2 runs (73 atoms): 709 to 1,613 s each on 16 vCPUs (AMD EPYC, Intel Xeon).", "r²SCAN force constants in VASP, 6 runs (73 atoms): 1,037 to 1,741 s each on 16 vCPUs (AMD EPYC, Intel Xeon).", "the change in the force constants, and the supercell's stability, 4 runs: 1 to 2 s each on 4 vCPUs (AMD EPYC, Intel Xeon).", "r²SCAN relaxation in VASP, 2 runs (193 atoms): 2,091 to 11,748 s each on 32 vCPUs (AMD EPYC, Intel Xeon).", "r²SCAN force constants in VASP, 4 runs (193 atoms): 4,563 to 7,701 s each on 32 vCPUs (AMD EPYC, Intel Xeon).", "the T-matrix, and the Boltzmann equation in phono3py, 3 runs: 219 to 318 s each on 16 vCPUs (AMD EPYC, Intel Xeon).", "the scattering's phase shifts, for any resonances, 3 runs: 57 to 84 s each on 16 vCPUs (AMD EPYC, Intel Xeon).", "HSE06 relaxation in VASP (73 atoms): 1,506 s on 32 vCPUs (AMD EPYC).", "HSE06 single point, with the orbitals' phases, in VASP (73 atoms): 1,062 s on 32 vCPUs (AMD EPYC).", "HSE06 force constants in VASP, 4 runs (73 atoms): 2,769 to 4,048 s each on 32 vCPUs (AMD EPYC).", "PBEsol relaxation in VASP (73 atoms): 1,099 s on 16 vCPUs (Intel Xeon).", "PBEsol force constants in VASP (73 atoms): 2,083 s on 16 vCPUs (Intel Xeon)."]}